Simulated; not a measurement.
{"formula": "Cs2LiScBi2", "space_group": "Ibam", "property": "electric field gradients and quadrupole couplings", "method": {"name": "r²SCAN+rVV10", "program": "dft", "known_error": "In our tests on 74 crystals, 83 quadrupole couplings of various elements lay typically 10% from the measured ones, and within 25% four times in five, though small ones can be far off."}, "notes": ["The gradients are for atoms at rest. Vzz is the tensor's principal value of largest size. A coupling is the size of eQVzz/h, for the isotope's tabulated quadrupole moment Q (Stone, IAEA, INDC(NDS)-0833, 2021, and for Bi arXiv:2503.19488). The gradients are calculated with harder PAW data than usual, which can change the gradients at elements other than Bi by about a tenth.", "Spin–orbit coupling is left out, which can move the gradients at and beside Bi. In our tests it moved some heavy elements' by next to nothing, and Bi's in Bi₂Se₃ by over half.", "The remaining notes are on the crystal's structure and ground state.", "With spin–orbit coupling a gap in r²SCAN+rVV10 is usually too narrow, so it needn't be nearer the real one than the gap without."], "caution": "Some of these results are doubtful; see the notes after them.", "structure": {"cell": {"a": 7.259, "b": 17.341, "c": 7.276}, "sites": [["Cs", "8j", 0.2233, 0.1783, 0], ["Li", "4a", 0, 0, 0.25], ["Sc", "4b", 0.5, 0, 0.25], ["Bi", "8j", 0.2371, 0.4123, 0]], "relaxed_in": "r²SCAN+rVV10", "starting_structure": "a calculated one from the Alexandria database"}, "values": {"sites": {"Cs": {"Vzz_1e21_V_per_m2": -0.76, "asymmetry": 0.78, "isotope": "133Cs", "quadrupole_coupling_size_MHz": 0.063, "highest_NQR_line_MHz": 0.013}, "Li": {"Vzz_1e21_V_per_m2": 0.076, "asymmetry": 0.71, "isotope": "7Li", "quadrupole_coupling_size_MHz": 0.073, "highest_NQR_line_MHz": 0.04}, "Sc": {"Vzz_1e21_V_per_m2": 2.24, "asymmetry": 0.93, "isotope": "45Sc", "quadrupole_coupling_size_MHz": 11.9, "highest_NQR_line_MHz": 2.32}, "Bi": {"Vzz_1e21_V_per_m2": 22.6, "asymmetry": 0.23, "Vzz_axis": "at 89° to its shortest bond (to Sc)", "isotope": "209Bi", "quadrupole_coupling_size_MHz": 231, "highest_NQR_line_MHz": 38.3}}}, "ground_state": {"method": "r²SCAN+rVV10", "program": "dft", "energy_above_hull_meV_per_atom": 0, "magnetic_order": "none"}, "notes_on_the_results": {"notes": ["By Löwdin's projections, Bi's p orbital along the axis of Vzz holds 1.37 electrons, and the two across it 1.38 each on average. These counts move charge from anions to cations, so they compare only between sites with like neighbours, and to about 0.03 electron. In our tests an imbalance of under 0.2 electron followed the gradient poorly.", "Where the asymmetry is near 1, Vzz's sign and axis say little.", "The remaining notes are on the crystal's structure and ground state.", "Spin–orbit coupling narrows the gap in r²SCAN+rVV10 little, if at all. In our tests on such compounds of Pb, Bi or Po, that gap was typically 20 to 30% narrower than HSE06's, which may itself be too wide."]}, "run_times": {"this_property": ["r²SCAN+rVV10 single point with electric field gradients (12 atoms, 75 k-points, 800 eV cutoff): 1.9 min on 4 vCPUs (Intel Xeon).", "r²SCAN+rVV10 single point (12 atoms, 75 k-points): 38 s on 4 vCPUs (Intel Xeon).", "Together these used 10 vCPU-minutes."]}}